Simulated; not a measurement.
{"material": "amorphous SiO₂/largely crystalline HfO₂ with an oxide layer of 75% Li and 25% V", "family": "dipole layers between amorphous silica and largely crystalline hafnia", "design": {"dopant": "V", "codopant": "Li", "share": 75}, "added_cations_1e14_per_cm2": {"Li": 5.44, "V": 1.81}, "method": "Learned potentials made this structure. NEP89 quenched the two films, and PET-MAD relaxed them, and then, with every mass set to 25 u, melted the middle of the stack at 5000 K, held it at 3200 K for 4.5 ps, cooled it to 1400 K in 9 ps and then to 100 K, and relaxed it. r²SCAN at 500 eV (PAW, Γ point, dipole correction) then relaxed it for up to 12 steps, towards 0.12 eV/Å. Atoms tagged 0 stayed where the potentials put them, and those tagged 2 moved as one body. The undoped stacks' and crystalline oxides' values were calculated beforehand in the DFT code, with the same PAW files. A threshold shift is the vacuum step of a blank, which is the same stack with a layer of HfO₂, less this stack's.", "check_against_measurements": "This method missed its check: for six elements, differences between mean shifts were 0.32 V off, where 0.25 was allowed and predicting no change gives 0.44. That supports a large change's direction, and not its size. The other quantities are unchecked. No measured shift was compared for Li. No measured shift was compared for V.", "limits": "There is no silicon channel, gate metal or fixed charge, and the layer was put at the interface by hand. The potentials have no explicit long-range electrostatics. PET-MAD's energies favour large dipoles more than r²SCAN's do, so it probably exaggerates differences between layers. The slab's free faces can set its gap. The melt's height is fixed by an assumed volume for each oxide, which the added thickness mostly repeats.", "note": "This is one small glass. Its step scatters from glass to glass by 0.6 to 1.2 V, depending on the layer, so only the mean of many is a prediction. A state's shares are as the DFT code divides it among the atoms, and another division would give other shares.", "zero_of_the_shifts": "The blank only adds HfO₂ to HfO₂, which should shift nothing, yet its vacuum step lies 0.26 ± 0.05 V from that of the stack with no layer, for an unknown cause. So the zero of these shifts is unsure by about that much, and those from the blank were mostly more negative than the measured ones.", "threshold_shift_of_all_cells_V": {"mean": -0.813, "standard_error": 0.087, "cells": 126, "mean_from_the_stack_with_no_layer": -0.547}, "r2SCAN": {"vacuum_step_hafnia_less_silica_eV": -0.518, "slab_gap_eV": 1.092, "highest_filled_state_shares": {"Si": 0.0, "O": 0.95, "Hf": 0.05, "Li": 0.0, "V": 0.0}, "lowest_empty_state_shares": {"Si": 0.02, "O": 0.28, "Hf": 0.0, "Li": 0.0, "V": 0.7}, "threshold_shift_V": -0.643, "largest_force_left_eV_per_angstrom": 0.099, "dopants": {"Li": {"effective_coordination_number": 3.32, "oxygen_bond_angstrom": 1.956, "share_of_its_oxygens_on_Si": 0.63, "share_of_its_oxygens_on_Hf": 0.58}, "V": {"effective_coordination_number": 3.89, "oxygen_bond_angstrom": 1.723, "share_of_its_oxygens_on_Si": 0.62, "share_of_its_oxygens_on_Hf": 0.38}}, "Si_O_Si_bridges": 37, "oxygens_on_one_Si": 22, "O_O_bonds": 0}, "structure_from_the_learned_potentials": {"cell_angstrom": [10.5, 10.5, 29.0], "elements": "Si Si O O Si O Si O Si Si O O O O O O Si O O Si O O Si O O O O O Si O O O O Si O O Si Si O O Si O Si Si O O Si Si O O O O O O Si O O O O O O O Si O O Si O Si Si O O Si O O O O O O Hf O Hf O O O Hf O O O O O O O Hf O O Hf O O O Hf O Hf Hf Hf Hf O Hf O Hf Hf O Hf O O O O O Hf O O Hf Hf O O Hf Hf O O O O O O O O O Hf Hf O O O Hf O Hf Hf Li O O O V Li Li Li O Li O O Li O V O", "tags": "0101000011100001110111100100111111100110000111000101011000111001111011102221111221112111112212221111212212212112212121122121211112111222112111121111111111111111", "positions_angstrom": [[4.026, 0.804, 6.434], [4.25, 8.309, 15.422], [7.85, 9.579, 5.588], [5.027, 9.718, 15.551], [6.425, 9.243, 6.346], [7.815, 1.216, 8.802], [9.622, 6.257, 6.264], [5.628, 2.714, 9.082], [3.059, 1.886, 15.353], [1.695, 3.262, 10.533], [5.853, 8.145, 11.023], [0.784, 2.546, 5.744], [5.471, 4.987, 5.795], [0.204, 5.222, 5.563], [9.85, 6.064, 7.882], [5.549, 5.107, 10.021], [7.104, 2.407, 9.678], [2.446, 1.154, 16.658], [6.724, 6.075, 7.856], [7.017, 5.398, 9.308], [7.756, 6.578, 10.122], [3.249, 3.882, 10.361], [7.49, 8.017, 10.869], [9.876, 7.841, 5.917], [8.093, 5.905, 5.754], [1.884, 2.98, 14.876], [2.8, 4.302, 5.683], [1.184, 4.244, 7.756], [6.742, 1.111, 12.653], [7.9, 9.749, 15.564], [1.451, 6.396, 9.455], [1.872, 9.752, 9.565], [6.193, 6.29, 13.072], [4.556, 3.946, 9.394], [7.786, 3.926, 9.447], [3.598, 0.368, 7.968], [8.024, 10.09, 8.712], [8.415, 8.281, 15.932], [0.922, 0.175, 11.916], [4.524, 2.376, 6.278], [1.084, 0.961, 6.047], [5.212, 10.276, 5.962], [9.383, 9.387, 6.158], [6.001, 2.621, 15.14], [1.131, 8.129, 11.417], [2.933, 0.924, 14.056], [1.238, 4.073, 6.144], [2.177, 0.593, 8.757], [4.113, 4.438, 7.935], [8.694, 5.305, 13.334], [6.049, 7.687, 5.947], [3.354, 9.771, 11.596], [2.629, 0.649, 5.566], [8.106, 9.33, 10.14], [7.729, 6.616, 13.282], [6.734, 9.429, 7.948], [9.28, 9.691, 7.763], [1.032, 0.646, 7.634], [6.691, 4.073, 15.15], [0.381, 4.156, 10.003], [1.508, 5.67, 12.089], [10.432, 10.447, 5.465], [4.257, 4.004, 6.378], [6.945, 1.85, 11.193], [8.13, 0.811, 13.341], [1.932, 6.743, 11.011], [1.972, 1.885, 9.689], [0.467, 5.274, 8.776], [1.739, 9.566, 11.147], [5.858, 2.086, 13.598], [9.499, 0.998, 17.23], [6.55, 6.152, 6.261], [5.684, 9.773, 22.723], [8.149, 8.354, 21.38], [3.134, 9.896, 22.836], [7.855, 5.662, 16.985], [9.731, 3.964, 17.622], [0.255, 1.09, 20.726], [8.9, 1.073, 15.268], [0.157, 9.924, 22.879], [9.985, 1.35, 22.526], [0.48, 8.201, 20.917], [7.161, 0.232, 19.006], [4.083, 2.8, 19.396], [9.752, 4.687, 22.393], [7.41, 8.214, 17.295], [4.437, 2.666, 15.651], [3.503, 7.124, 11.346], [1.524, 2.809, 19.118], [0.525, 4.635, 20.765], [3.245, 6.554, 22.764], [8.174, 4.502, 21.209], [1.142, 1.435, 13.371], [0.749, 3.013, 22.673], [8.618, 6.379, 22.854], [6.905, 9.958, 21.153], [9.732, 5.995, 19.143], [6.216, 4.111, 18.255], [5.637, 4.942, 20.803], [6.219, 10.084, 17.07], [5.713, 1.297, 20.917], [2.935, 1.329, 18.586], [4.388, 8.236, 22.274], [2.078, 3.009, 21.147], [5.949, 2.215, 18.992], [2.901, 8.263, 20.86], [1.79, 9.959, 21.23], [9.814, 8.077, 16.713], [4.44, 1.05, 22.527], [9.175, 0.932, 19.08], [7.329, 6.6, 19.311], [9.811, 8.029, 22.431], [0.558, 6.439, 22.735], [1.749, 6.601, 19.047], [2.979, 4.801, 20.919], [4.262, 6.314, 18.531], [5.966, 1.74, 23.535], [5.966, 6.631, 17.64], [9.461, 9.499, 19.289], [8.836, 2.959, 23.235], [7.114, 6.328, 21.337], [8.159, 4.578, 18.735], [8.224, 0.869, 21.805], [9.337, 2.946, 14.85], [4.508, 4.937, 22.428], [3.17, 8.01, 18.428], [8.114, 7.168, 14.82], [2.902, 8.31, 16.389], [4.018, 8.232, 13.748], [3.665, 3.014, 22.598], [2.311, 9.949, 19.086], [5.096, 8.607, 17.997], [4.854, 0.868, 17.945], [5.737, 6.766, 22.711], [2.918, 1.145, 21.006], [1.872, 6.463, 21.166], [0.812, 4.719, 18.603], [3.101, 5.505, 14.679], [6.197, 4.292, 23.215], [0.287, 5.366, 15.174], [9.06, 7.757, 18.583], [5.613, 8.412, 20.667], [8.738, 4.729, 15.324], [7.026, 2.807, 22.295], [10.462, 4.778, 12.404], [6.814, 1.564, 16.114], [2.151, 4.67, 17.074], [7.992, 2.61, 19.486], [4.66, 8.88, 12.199], [2.853, 6.518, 13.181], [5.152, 6.246, 11.489], [1.279, 10.01, 16.092], [5.195, 7.018, 15.796], [5.328, 5.519, 14.567], [1.232, 2.946, 12.039], [0.168, 0.372, 14.732], [4.418, 4.675, 19.378], [5.751, 10.205, 12.524], [1.839, 4.726, 15.407], [8.213, 7.832, 12.297]]}, "structure_after_r2SCAN": {"cell_angstrom": [10.5, 10.5, 29.0], "elements": "Si Si O O Si O Si O Si Si O O O O O O Si O O Si O O Si O O O O O Si O O O O Si O O Si Si O O Si O Si Si O O Si Si O O O O O O Si O O O O O O O Si O O Si O Si Si O O Si O O O O O O Hf O Hf O O O Hf O O O O O O O Hf O O Hf O O O Hf O Hf Hf Hf Hf O Hf O Hf Hf O Hf O O O O O Hf O O Hf Hf O O Hf Hf O O O O O O O O O Hf Hf O O O Hf O Hf Hf Li O O O V Li Li Li O Li O O Li O V O", "tags": "0101000011100001110111100100111111100110000111000101011000111001111011102221111221112111112212221111212212212112212121122121211112111222112111121111111111111111", "positions_angstrom": [[4.026, 0.804, 6.434], [4.657, 8.179, 15.43], [7.85, 9.579, 5.588], [5.454, 9.574, 15.546], [6.425, 9.243, 6.346], [7.815, 1.216, 8.802], [9.622, 6.257, 6.264], [5.628, 2.714, 9.082], [3.358, 1.826, 15.357], [1.734, 3.269, 10.524], [5.958, 8.097, 11.077], [0.784, 2.546, 5.744], [5.471, 4.987, 5.795], [0.204, 5.222, 5.563], [9.85, 6.064, 7.882], [5.585, 5.11, 10.018], [7.119, 2.419, 9.662], [2.809, 1.048, 16.663], [6.724, 6.075, 7.856], [7.043, 5.398, 9.294], [7.822, 6.565, 10.088], [3.281, 3.891, 10.358], [7.591, 7.986, 10.864], [9.876, 7.841, 5.917], [8.093, 5.905, 5.754], [2.192, 2.956, 14.94], [2.8, 4.302, 5.683], [1.184, 4.244, 7.756], [6.916, 1.103, 12.628], [8.282, 9.62, 15.503], [1.446, 6.401, 9.459], [1.913, 9.772, 9.604], [6.437, 6.178, 13.037], [4.579, 3.961, 9.392], [7.806, 3.926, 9.406], [3.598, 0.368, 7.968], [8.024, 10.09, 8.712], [8.827, 8.154, 15.845], [1.115, 0.232, 11.983], [4.524, 2.376, 6.278], [1.084, 0.961, 6.047], [5.212, 10.276, 5.962], [9.383, 9.387, 6.158], [6.285, 2.54, 15.147], [1.236, 8.151, 11.454], [3.158, 0.929, 14.028], [1.238, 4.073, 6.144], [2.177, 0.593, 8.757], [4.113, 4.438, 7.935], [8.928, 5.218, 13.181], [6.049, 7.687, 5.947], [3.481, 9.746, 11.606], [2.629, 0.649, 5.566], [8.133, 9.329, 10.137], [7.963, 6.537, 13.214], [6.734, 9.429, 7.948], [9.28, 9.691, 7.763], [1.032, 0.646, 7.634], [7.016, 3.975, 15.111], [0.399, 4.154, 10.01], [1.556, 5.673, 12.083], [10.432, 10.447, 5.465], [4.257, 4.004, 6.378], [7.035, 1.877, 11.185], [8.314, 0.79, 13.297], [1.988, 6.743, 11.005], [1.989, 1.904, 9.665], [0.467, 5.274, 8.776], [1.852, 9.588, 11.192], [6.049, 2.047, 13.609], [9.758, 0.942, 17.161], [6.55, 6.152, 6.261], [6.202, 9.675, 22.696], [8.668, 8.256, 21.353], [3.652, 9.799, 22.809], [8.418, 5.449, 16.92], [10.258, 3.64, 17.863], [0.756, 1.006, 20.688], [9.171, 0.99, 15.208], [0.675, 9.827, 22.852], [10.504, 1.252, 22.499], [0.989, 8.108, 20.888], [7.638, 0.103, 18.974], [4.596, 2.698, 19.375], [10.271, 4.59, 22.366], [7.86, 8.027, 17.217], [4.736, 2.608, 15.694], [3.567, 7.078, 11.325], [2.084, 2.721, 19.097], [1.037, 4.55, 20.741], [3.764, 6.456, 22.736], [8.692, 4.404, 21.182], [1.316, 1.5, 13.446], [1.267, 2.915, 22.645], [9.137, 6.282, 22.827], [7.424, 9.86, 21.126], [10.242, 5.902, 19.04], [6.71, 4.031, 18.206], [6.165, 4.831, 20.776], [6.649, 9.912, 17.08], [6.232, 1.2, 20.89], [3.424, 1.21, 18.573], [4.907, 8.139, 22.247], [2.597, 2.911, 21.12], [6.42, 2.107, 18.95], [3.42, 8.166, 20.833], [2.308, 9.862, 21.202], [10.245, 7.983, 16.596], [4.959, 0.952, 22.5], [9.632, 0.848, 19.034], [7.831, 6.486, 19.252], [10.329, 7.931, 22.404], [1.077, 6.342, 22.708], [2.254, 6.511, 19.042], [3.497, 4.704, 20.892], [4.757, 6.172, 18.507], [6.484, 1.642, 23.508], [6.448, 6.403, 17.589], [9.957, 9.408, 19.175], [9.354, 2.862, 23.208], [7.633, 6.23, 21.309], [8.67, 4.436, 18.749], [8.743, 0.772, 21.778], [9.788, 2.838, 14.669], [5.026, 4.839, 22.401], [3.666, 7.888, 18.45], [8.456, 7.03, 14.748], [3.336, 8.18, 16.416], [4.319, 8.177, 13.755], [4.183, 2.916, 22.57], [2.8, 9.843, 19.072], [5.586, 8.454, 17.988], [5.31, 0.727, 17.936], [6.255, 6.668, 22.683], [3.437, 1.048, 20.978], [2.39, 6.366, 21.138], [1.315, 4.6, 18.614], [3.392, 5.461, 14.545], [6.715, 4.195, 23.187], [0.575, 5.289, 15.148], [9.535, 7.649, 18.493], [6.125, 8.311, 20.644], [9.052, 4.615, 15.132], [7.544, 2.709, 22.268], [10.588, 4.635, 12.256], [7.15, 1.487, 16.073], [2.556, 4.702, 17.0], [8.405, 2.486, 19.546], [4.816, 8.907, 12.212], [2.907, 6.524, 13.148], [5.221, 6.207, 11.548], [1.619, 9.919, 16.051], [5.595, 6.874, 15.77], [5.548, 5.414, 14.49], [1.309, 2.966, 12.043], [0.439, 0.265, 14.729], [4.916, 4.56, 19.392], [5.924, 10.217, 12.486], [2.158, 4.715, 15.363], [8.382, 7.794, 12.252]]}, "run_times": ["melt and quench of 2 cells with the learned potential PET-MAD, 64 runs (160 atoms): 2,052 to 5,844 s each on 4 vCPUs (AMD EPYC, Intel Xeon).", "r²SCAN relaxation, 127 runs (160 atoms): 99 to 671 s each on 16 vCPUs (AMD EPYC, Intel Xeon).", "HSE06 single point, 4 runs (160 atoms): 463 to 882 s each on 16 vCPUs (AMD EPYC, Intel Xeon)."]}